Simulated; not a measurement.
{"material": "amorphous Al₁O₁.₂₉N₀.₁₄ on AlGaAs₂", "family": "amorphous insulators on silicon, germanium and other cubic channels", "design": {"channel": "AlGaAs2", "host": "Al", "guest": null, "share": 0.4, "nitrogen": 0.1}, "what": "one periodic stack of amorphous Al₁O₁.₂₉N₀.₁₄ and AlGaAs₂(001), with two interfaces", "formula": "Al90Ga24As40N10O96", "method": "A stack is periodic, with two abrupt interfaces on AlGaAs₂(001), and has no native oxide, interlayer, hydrogen or fixed charge. Both of the channel's faces end in Al and Ga. The insulator has just enough extra anions to take the electrons of the faces' cut bonds. The channel is an unstrained, ordered cell of eight atoms, and not a random alloy. The insulator was melted and quenched between the faces by the learned potential PET-MAD, with every mass set to 25 u, under restraints that keep the channel whole, its back bonds free of anions, the anions apart and the film unpolarised. Then r²SCAN relaxed it for up to about eight steps at one k-point, with the channel's inner planes held, and lined up the two sides by the potentials at their atoms. The insulator's edges are medians over 6 cells of the glass alone, which PET-MAD quenched and r²SCAN relaxed. They are from PBE0 with 1/ε∞ of exact exchange, in one snapshot of PET-MAD's zero-point and 300 K vibrations. The channel's edges are HSE06's at r²SCAN's lattice, with the valence edge raised as spin–orbit coupling raises r²SCAN's. The code is our DFT code, but for the channel's lattice and spin–orbit shift and the glass's ε∞, which are VASP's.", "check_against_measurements": {"summary": "This method failed its check, against internal photoemission from one group on 12 channels and photoemission from seven groups on silicon. Between channels, a change in the insulator's conduction edge over the channel's valence edge was 0.68 eV off (root mean square), where 0.5 was allowed and predicting no change gives 0.70. A change of insulator was 0.69 eV off for electrons, against 0.64, and 0.87 for holes, against 0.92. Without silica, both were about twice as far off as predicting no change. Against internal photoemission, the conduction edges of insulators other than silica lay 0.5 eV too low on silicon, on average, and 0.5 eV too high on germanium. Barriers for holes were 0.7 eV too high on average, and Al₂O₃'s and HfO₂'s on silicon 0.9 to 2.3 eV too high. Nine of the alloy channels weren't compared, SiGe among them. The channel's gap, which the barrier for electrons subtracts, is unchecked, as are the density, the permittivity and the bonds.", "properties": {}}, "caveats": ["The potential feels no long-range field, and it sets where the ions near the interface end up, and so the interface's dipole. Melting eight pairs again in r²SCAN moved their mean barriers by up to 0.7 eV, and the standard errors leave that out.", "A stack has a gap if r²SCAN gives it over 0.3 eV at its one k-point. The others are averaged in, and the mean is unsound if they are the majority.", "By our own rule, a cell is partly crystallised if its cations' strongest Bragg peak is over half a perfect crystal's. Glassy ones have 0.15 to 0.4 of it, and some lie between.", "The hybrid's gaps of these glasses can miss those of real films by about 2 eV either way. Silica's is 9.9 eV against a measured 8.9 (Afanas'ev and Stesmans, 2000)."], "this_stack": {"electron_barrier_ev": 1.511, "hole_barrier_ev": 3.23, "r2scan_gap_at_one_k_point_ev": 1.563}, "mean_of_all_stacks": {"electron_barrier_ev": 1.257, "hole_barrier_ev": 3.487, "percent_with_a_gap": 100.0}, "partly_crystallised": false, "strongest_bragg_peak_of_the_cations": 0.218, "mean_atom_of_the_channel_faces": {"bonds_to_insulator_anions": 2.062, "bonds_to_insulator_cations": 0.188, "bonds_along_the_face": 0.0, "share_with_under_four_bonds": 0.062}, "largest_force_left_ev_angstrom": 0.114, "quench_ps": 13.8, "structure_from_learned_potential": {"lattice_angstrom": [[11.347, 0.0, 0.0], [0.0, 11.347, 0.0], [0.0, 0.0, 31.546]], "sites_fractional": [["Al", 0.9678, 0.0016, 0.4608], ["Ga", 0.2986, 0.2948, 0.4426], ["Al", 0.9842, 0.4825, 0.442], ["Ga", 0.2597, 0.7738, 0.449], ["Al", 0.4863, 0.965, 0.4521], ["Ga", 0.7782, 0.2611, 0.4498], ["Al", 0.4988, 0.4764, 0.4538], ["Ga", 0.7521, 0.7762, 0.4525], ["As", 0.1341, 0.3766, 0.4029], ["As", 0.3866, 0.1247, 0.4091], ["As", 0.1107, 0.883, 0.4103], ["As", 0.3817, 0.6238, 0.4096], ["As", 0.6304, 0.3707, 0.4062], ["As", 0.8873, 0.1285, 0.4037], ["As", 0.6231, 0.8756, 0.4021], ["As", 0.8712, 0.6353, 0.4065], ["Al", 0.0057, 0.2495, 0.3584], ["Ga", 0.2444, 0.0011, 0.3635], ["Al", 0.0014, 0.7551, 0.3612], ["Ga", 0.2589, 0.5092, 0.3598], ["Al", 0.5049, 0.251, 0.3602], ["Ga", 0.7548, 0.0053, 0.3603], ["Al", 0.4984, 0.7457, 0.3601], ["Ga", 0.7478, 0.504, 0.3611], ["As", 0.1246, 0.125, 0.3147], ["As", 0.3754, 0.375, 0.3147], ["As", 0.1246, 0.625, 0.3147], ["As", 0.3754, 0.875, 0.3147], ["As", 0.6246, 0.125, 0.3147], ["As", 0.8754, 0.375, 0.3147], ["As", 0.6246, 0.625, 0.3147], ["As", 0.8754, 0.875, 0.3147], ["Al", 0.0, 0.0, 0.2698], ["Ga", 0.25, 0.25, 0.2698], ["Al", 0.0, 0.5, 0.2698], ["Ga", 0.25, 0.75, 0.2698], ["Al", 0.5, 0.0, 0.2698], ["Ga", 0.75, 0.25, 0.2698], ["Al", 0.5, 0.5, 0.2698], ["Ga", 0.75, 0.75, 0.2698], ["As", 0.1246, 0.375, 0.2248], ["As", 0.3754, 0.125, 0.2248], ["As", 0.1246, 0.875, 0.2248], ["As", 0.3754, 0.625, 0.2248], ["As", 0.6246, 0.375, 0.2248], ["As", 0.8754, 0.125, 0.2248], ["As", 0.6246, 0.875, 0.2248], ["As", 0.8754, 0.625, 0.2248], ["Al", 0.0, 0.25, 0.1799], ["Ga", 0.25, 0.0, 0.1799], ["Al", 0.0, 0.75, 0.1799], ["Ga", 0.25, 0.5, 0.1799], ["Al", 0.5, 0.25, 0.1799], ["Ga", 0.75, 0.0, 0.1799], ["Al", 0.5, 0.75, 0.1799], ["Ga", 0.75, 0.5, 0.1799], ["As", 0.1246, 0.125, 0.1349], ["As", 0.3754, 0.375, 0.1349], ["As", 0.1246, 0.625, 0.1349], ["As", 0.3754, 0.875, 0.1349], ["As", 0.6246, 0.125, 0.1349], ["As", 0.8754, 0.375, 0.1349], ["As", 0.6246, 0.625, 0.1349], ["As", 0.8754, 0.875, 0.1349], ["Al", 0.9978, 0.9992, 0.0883], ["Ga", 0.2567, 0.2443, 0.0893], ["Al", 0.0009, 0.4991, 0.0884], ["Ga", 0.2435, 0.761, 0.091], ["Al", 0.4994, 0.9987, 0.086], ["Ga", 0.7516, 0.2474, 0.0921], ["Al", 0.5095, 0.4912, 0.092], ["Ga", 0.7574, 0.7502, 0.0871], ["As", 0.1304, 0.3688, 0.0466], ["As", 0.3785, 0.1304, 0.0358], ["As", 0.1179, 0.8717, 0.0383], ["As", 0.3948, 0.6449, 0.0559], ["As", 0.6118, 0.347, 0.0482], ["As", 0.8945, 0.149, 0.0478], ["As", 0.6385, 0.8813, 0.0406], ["As", 0.8848, 0.6229, 0.0373], ["Al", 0.0047, 0.2823, 0.9876], ["Ga", 0.2123, 0.0371, 0.9971], ["Al", 0.055, 0.7056, 0.9888], ["Ga", 0.2682, 0.5157, 0.0211], ["Al", 0.5204, 0.2136, 0.9772], ["Ga", 0.7586, 0.0431, 0.0054], ["Al", 0.5431, 0.7113, 0.0042], ["Ga", 0.7496, 0.4678, 0.0114], ["O", 0.1239, 0.1624, 0.7565], ["N", 0.0086, 0.0481, 0.5138], ["Al", 0.8863, 0.8926, 0.7298], ["Al", 0.1879, 0.9244, 0.6744], ["N", 0.6423, 0.6123, 0.5719], ["O", 0.5164, 0.3473, 0.95], ["Al", 0.3724, 0.7993, 0.8562], ["O", 0.5326, 0.7171, 0.6597], ["O", 0.4953, 0.7491, 0.955], ["Al", 0.2748, 0.8976, 0.7746], ["O", 0.3941, 0.5786, 0.5407], ["O", 0.2348, 0.7772, 0.881], ["O", 0.6723, 0.1608, 0.9727], ["O", 0.6633, 0.5001, 0.8301], ["O", 0.0729, 0.3493, 0.8495], ["O", 0.5263, 0.8653, 0.7391], ["O", 0.3585, 0.7854, 0.8011], ["Al", 0.7303, 0.0157, 0.5018], ["O", 0.9958, 0.7869, 0.5425], ["O", 0.0606, 0.012, 0.6851], ["Al", 0.525, 0.7242, 0.7136], ["Al", 0.1352, 0.4395, 0.5746], ["Al", 0.0106, 0.5317, 0.6638], ["O", 0.4555, 0.0389, 0.6764], ["N", 0.0683, 0.9825, 0.8988], ["Al", 0.3967, 0.4212, 0.5414], ["O", 0.859, 0.5276, 0.7863], ["N", 0.7426, 0.1724, 0.4968], ["Al", 0.9883, 0.4874, 0.8274], ["N", 0.674, 0.2934, 0.8929], ["O", 0.45, 0.562, 0.8082], ["O", 0.9748, 0.6518, 0.631], ["Al", 0.7693, 0.2293, 0.5487], ["O", 0.7879, 0.9847, 0.5536], ["Al", 0.5318, 0.5156, 0.7565], ["Al", 0.1566, 0.4756, 0.7437], ["Al", 0.9154, 0.4424, 0.5206], ["O", 0.7772, 0.3851, 0.5446], ["O", 0.5728, 0.9797, 0.5003], ["O", 0.368, 0.8826, 0.4656], ["Al", 0.8059, 0.8399, 0.8532], ["Al", 0.6247, 0.14, 0.8094], ["O", 0.9482, 0.8513, 0.8316], ["Al", 0.2102, 0.9689, 0.5815], ["O", 0.8016, 0.7907, 0.5951], ["Al", 0.9456, 0.9328, 0.5499], ["O", 0.8833, 0.4335, 0.8673], ["Al", 0.4881, 0.9273, 0.5444], ["Al", 0.7063, 0.0285, 0.5992], ["O", 0.5747, 0.9545, 0.9255], ["O", 0.4811, 0.3701, 0.7704], ["O", 0.9037, 0.199, 0.579], ["Al", 0.7773, 0.6922, 0.553], ["O", 0.5338, 0.2688, 0.6698], ["Al", 0.1247, 0.3073, 0.6621], ["O", 0.3921, 0.3833, 0.4805], ["Al", 0.2828, 0.222, 0.5921], ["O", 0.2667, 0.4873, 0.7818], ["N", 0.618, 0.1455, 0.7488], ["O", 0.8914, 0.2676, 0.7391], ["O", 0.7619, 0.3234, 0.6462], ["O", 0.2877, 0.9565, 0.9482], ["O", 0.3389, 0.4842, 0.9661], ["Al", 0.5443, 0.6599, 0.5288], ["O", 0.5819, 0.5254, 0.4973], ["O", 0.1056, 0.582, 0.7049], ["O", 0.8815, 0.8511, 0.6747], ["O", 0.7917, 0.9951, 0.8685], ["Al", 0.7647, 0.2571, 0.9381], ["O", 0.2177, 0.8069, 0.5778], ["O", 0.8291, 0.9203, 0.4714], ["Al", 0.5853, 0.7251, 0.9116], ["O", 0.4216, 0.1678, 0.6095], ["O", 0.2355, 0.8633, 0.7223], ["O", 0.0296, 0.9373, 0.6004], ["O", 0.4489, 0.7805, 0.538], ["O", 0.8494, 0.3494, 0.9753], ["Al", 0.0899, 0.7398, 0.6033], ["O", 0.6031, 0.5667, 0.9929], ["Al", 0.978, 0.0672, 0.9343], ["Al", 0.9051, 0.4202, 0.7465], ["O", 0.2497, 0.2318, 0.6479], ["Al", 0.6462, 0.4663, 0.5469], ["Al", 0.1906, 0.478, 0.9448], ["O", 0.7471, 0.6169, 0.6593], ["O", 0.9995, 0.7938, 0.7462], ["O", 0.1669, 0.1275, 0.5734], ["O", 0.4484, 0.1545, 0.9286], ["Al", 0.0484, 0.9761, 0.8427], ["Al", 0.7236, 0.9499, 0.9188], ["Al", 0.7877, 0.1634, 0.7565], ["Al", 0.1011, 0.2485, 0.8074], ["O", 0.4411, 0.3952, 0.8621], ["O", 0.995, 0.2179, 0.6654], ["O", 0.0429, 0.5303, 0.4891], ["Al", 0.4418, 0.033, 0.8261], ["O", 0.0326, 0.3498, 0.5431], ["Al", 0.8638, 0.2139, 0.6336], ["O", 0.0028, 0.1225, 0.8278], ["Al", 0.3012, 0.7086, 0.5434], ["Al", 0.496, 0.0252, 0.7312], ["N", 0.9053, 0.1995, 0.909], ["O", 0.1318, 0.5997, 0.5692], ["Al", 0.284, 0.1715, 0.7609], ["Al", 0.8417, 0.7283, 0.6427], ["O", 0.5881, 0.9771, 0.8131], ["Al", 0.7432, 0.3694, 0.8502], ["Al", 0.0538, 0.655, 0.5216], ["Al", 0.7304, 0.4596, 0.6754], ["O", 0.6294, 0.6464, 0.7542], ["O", 0.8214, 0.0581, 0.6387], ["O", 0.7326, 0.7953, 0.9026], ["O", 0.1821, 0.5342, 0.8956], ["Al", 0.859, 0.1388, 0.8556], ["O", 0.8888, 0.59, 0.5381], ["O", 0.2014, 0.7102, 0.4995], ["O", 0.0766, 0.752, 0.9348], ["O", 0.3825, 0.219, 0.7224], ["O", 0.6449, 0.4254, 0.7239], ["Al", 0.368, 0.3903, 0.8098], ["O", 0.1434, 0.5802, 0.9858], ["O", 0.8828, 0.3855, 0.4672], ["Al", 0.9498, 0.9691, 0.6473], ["O", 0.5694, 0.5617, 0.9104], ["O", 0.7175, 0.7526, 0.8197], ["O", 0.6724, 0.1837, 0.5908], ["N", 0.271, 0.3617, 0.5668], ["O", 0.6906, 0.7404, 0.5061], ["O", 0.4188, 0.619, 0.732], ["O", 0.0721, 0.1304, 0.9753], ["Al", 0.0069, 0.1454, 0.7181], ["Al", 0.5448, 0.2866, 0.7269], ["Al", 0.1273, 0.7358, 0.7166], ["O", 0.1472, 0.9033, 0.8074], ["Al", 0.5224, 0.5388, 0.8572], ["O", 0.4984, 0.7196, 0.8656], ["O", 0.7561, 0.8738, 0.7526], ["Al", 0.0567, 0.7654, 0.7992], ["O", 0.1314, 0.7846, 0.6595], ["Al", 0.5131, 0.2732, 0.8923], ["Al", 0.61, 0.6167, 0.6291], ["N", 0.3649, 0.0327, 0.7745], ["O", 0.2646, 0.2637, 0.8061], ["O", 0.076, 0.3653, 0.9433], ["O", 0.5352, 0.3712, 0.5657], ["O", 0.565, 0.9599, 0.5947], ["O", 0.5013, 0.1698, 0.8425], ["N", 0.7678, 0.215, 0.815], ["Al", 0.4275, 0.0124, 0.6194], ["Al", 0.1731, 0.8811, 0.9188], ["O", 0.1777, 0.6877, 0.7699], ["O", 0.1556, 0.358, 0.7107], ["O", 0.8393, 0.9919, 0.9544], ["O", 0.0793, 0.4267, 0.6291], ["O", 0.8906, 0.0517, 0.7372], ["Al", 0.0351, 0.1811, 0.5472], ["Al", 0.4292, 0.001, 0.9226], ["Al", 0.9894, 0.3368, 0.8963], ["Al", 0.7289, 0.6102, 0.7963], ["Al", 0.5003, 0.4977, 0.9556], ["Al", 0.6013, 0.3125, 0.6211], ["O", 0.2735, 0.9787, 0.6342], ["O", 0.6004, 0.4649, 0.6394], ["O", 0.04, 0.4187, 0.7774], ["O", 0.36, 0.9904, 0.5633], ["Al", 0.3301, 0.6354, 0.7796], ["O", 0.8913, 0.4756, 0.6949], ["Al", 0.1232, 0.6676, 0.887], ["O", 0.0398, 0.6388, 0.8387], ["Al", 0.3974, 0.1934, 0.6672], ["Al", 0.6356, 0.8511, 0.7816], ["O", 0.3869, 0.9527, 0.8693]]}, "structure_after_r2scan": {"lattice_angstrom": [[11.347, 0.0, 0.0], [0.0, 11.347, 0.0], [0.0, 0.0, 31.546]], "sites_fractional": [["Al", 0.9623, 0.0023, 0.4606], ["Ga", 0.2901, 0.2921, 0.4444], ["Al", 0.9794, 0.4828, 0.4412], ["Ga", 0.2539, 0.7754, 0.4488], ["Al", 0.4806, 0.9669, 0.4504], ["Ga", 0.7713, 0.2628, 0.4492], ["Al", 0.4905, 0.4769, 0.4532], ["Ga", 0.7468, 0.7764, 0.4523], ["As", 0.1306, 0.3763, 0.4028], ["As", 0.3823, 0.1274, 0.4088], ["As", 0.106, 0.8849, 0.4101], ["As", 0.3769, 0.6256, 0.4097], ["As", 0.6254, 0.3729, 0.406], ["As", 0.8825, 0.13, 0.4036], ["As", 0.6202, 0.8767, 0.4017], ["As", 0.8672, 0.6372, 0.4064], ["Al", 0.0038, 0.2483, 0.3584], ["Ga", 0.243, 0.001, 0.3635], ["Al", 0.9998, 0.7542, 0.361], ["Ga", 0.2575, 0.5078, 0.3597], ["Al", 0.5032, 0.2513, 0.36], ["Ga", 0.7538, 0.0045, 0.36], ["Al", 0.4969, 0.7449, 0.36], ["Ga", 0.7465, 0.5034, 0.361], ["As", 0.1246, 0.125, 0.3147], ["As", 0.3754, 0.375, 0.3147], ["As", 0.1246, 0.625, 0.3147], ["As", 0.3754, 0.875, 0.3147], ["As", 0.6246, 0.125, 0.3147], ["As", 0.8754, 0.375, 0.3147], ["As", 0.6246, 0.625, 0.3147], ["As", 0.8754, 0.875, 0.3147], ["Al", 0.0, 0.0, 0.2698], ["Ga", 0.25, 0.25, 0.2698], ["Al", 0.0, 0.5, 0.2698], ["Ga", 0.25, 0.75, 0.2698], ["Al", 0.5, 0.0, 0.2698], ["Ga", 0.75, 0.25, 0.2698], ["Al", 0.5, 0.5, 0.2698], ["Ga", 0.75, 0.75, 0.2698], ["As", 0.1246, 0.375, 0.2248], ["As", 0.3754, 0.125, 0.2248], ["As", 0.1246, 0.875, 0.2248], ["As", 0.3754, 0.625, 0.2248], ["As", 0.6246, 0.375, 0.2248], ["As", 0.8754, 0.125, 0.2248], ["As", 0.6246, 0.875, 0.2248], ["As", 0.8754, 0.625, 0.2248], ["Al", 0.0, 0.25, 0.1799], ["Ga", 0.25, 0.0, 0.1799], ["Al", 0.0, 0.75, 0.1799], ["Ga", 0.25, 0.5, 0.1799], ["Al", 0.5, 0.25, 0.1799], ["Ga", 0.75, 0.0, 0.1799], ["Al", 0.5, 0.75, 0.1799], ["Ga", 0.75, 0.5, 0.1799], ["As", 0.1246, 0.125, 0.1349], ["As", 0.3754, 0.375, 0.1349], ["As", 0.1246, 0.625, 0.1349], ["As", 0.3754, 0.875, 0.1349], ["As", 0.6246, 0.125, 0.1349], ["As", 0.8754, 0.375, 0.1349], ["As", 0.6246, 0.625, 0.1349], ["As", 0.8754, 0.875, 0.1349], ["Al", 0.9965, 0.9994, 0.0878], ["Ga", 0.2549, 0.2446, 0.0889], ["Al", 0.9995, 0.4986, 0.0882], ["Ga", 0.2422, 0.761, 0.0906], ["Al", 0.4973, 0.998, 0.0857], ["Ga", 0.7496, 0.2489, 0.0918], ["Al", 0.5072, 0.4923, 0.0917], ["Ga", 0.7553, 0.7501, 0.0872], ["As", 0.1236, 0.3635, 0.0458], ["As", 0.3724, 0.1259, 0.035], ["As", 0.1113, 0.8663, 0.0377], ["As", 0.388, 0.6407, 0.0545], ["As", 0.6049, 0.3444, 0.0481], ["As", 0.8871, 0.1454, 0.0464], ["As", 0.6318, 0.8756, 0.0402], ["As", 0.8777, 0.6191, 0.037], ["Al", 0.9942, 0.2743, 0.9867], ["Ga", 0.2038, 0.0309, 0.9964], ["Al", 0.044, 0.6982, 0.9888], ["Ga", 0.2601, 0.5111, 0.0199], ["Al", 0.5087, 0.2037, 0.9753], ["Ga", 0.7477, 0.0381, 0.0047], ["Al", 0.5337, 0.7057, 0.0026], ["Ga", 0.7412, 0.4635, 0.0099], ["O", 0.1109, 0.1532, 0.7567], ["N", 0.0019, 0.0486, 0.5134], ["Al", 0.8744, 0.8894, 0.7292], ["Al", 0.1757, 0.9217, 0.6732], ["N", 0.6324, 0.6113, 0.5712], ["O", 0.5041, 0.3384, 0.9496], ["Al", 0.3595, 0.7891, 0.8559], ["O", 0.517, 0.7124, 0.6583], ["O", 0.4876, 0.7441, 0.9533], ["Al", 0.26, 0.8875, 0.7742], ["O", 0.3842, 0.5796, 0.5401], ["O", 0.2226, 0.7673, 0.881], ["O", 0.6621, 0.1573, 0.9732], ["O", 0.6475, 0.4914, 0.8296], ["O", 0.0537, 0.3369, 0.8457], ["O", 0.5153, 0.8614, 0.7375], ["O", 0.345, 0.7759, 0.8007], ["Al", 0.7237, 0.0157, 0.5005], ["O", 0.9901, 0.7867, 0.5441], ["O", 0.0487, 0.0093, 0.6845], ["Al", 0.5091, 0.7195, 0.7122], ["Al", 0.1255, 0.4383, 0.574], ["Al", 0.9982, 0.5291, 0.662], ["O", 0.4491, 0.0324, 0.674], ["N", 0.057, 0.9729, 0.8989], ["Al", 0.3866, 0.4223, 0.5407], ["O", 0.8381, 0.5213, 0.7859], ["N", 0.7365, 0.1724, 0.4958], ["Al", 0.9729, 0.4816, 0.8253], ["N", 0.6612, 0.2852, 0.8921], ["O", 0.4374, 0.5523, 0.8061], ["O", 0.9618, 0.6495, 0.6297], ["Al", 0.7606, 0.2303, 0.5479], ["O", 0.7804, 0.985, 0.5525], ["Al", 0.5153, 0.5091, 0.7539], ["Al", 0.1435, 0.473, 0.7424], ["Al", 0.907, 0.4441, 0.5193], ["O", 0.7683, 0.3862, 0.5432], ["O", 0.5655, 0.9812, 0.4989], ["O", 0.3623, 0.8852, 0.4644], ["Al", 0.7885, 0.8317, 0.8513], ["Al", 0.6126, 0.1328, 0.8085], ["O", 0.9318, 0.84, 0.8306], ["Al", 0.1993, 0.9687, 0.5808], ["O", 0.7908, 0.7897, 0.5945], ["Al", 0.9378, 0.9338, 0.5494], ["O", 0.8708, 0.428, 0.8666], ["Al", 0.4788, 0.9283, 0.5423], ["Al", 0.6965, 0.0283, 0.5977], ["O", 0.566, 0.9559, 0.9285], ["O", 0.4626, 0.3634, 0.7668], ["O", 0.8942, 0.1994, 0.5786], ["Al", 0.7667, 0.6919, 0.5522], ["O", 0.5201, 0.2674, 0.6691], ["Al", 0.1159, 0.3051, 0.6622], ["O", 0.3847, 0.3843, 0.4802], ["Al", 0.274, 0.2219, 0.5915], ["O", 0.2516, 0.4806, 0.7817], ["N", 0.6068, 0.1399, 0.7481], ["O", 0.8803, 0.2654, 0.7393], ["O", 0.7504, 0.3206, 0.6454], ["O", 0.2775, 0.9478, 0.9478], ["O", 0.3274, 0.4792, 0.9644], ["Al", 0.5354, 0.6604, 0.5279], ["O", 0.5734, 0.5266, 0.4964], ["O", 0.0963, 0.5779, 0.702], ["O", 0.8676, 0.85, 0.674], ["O", 0.7784, 0.9857, 0.8681], ["Al", 0.7521, 0.2519, 0.9375], ["O", 0.2083, 0.8062, 0.5774], ["O", 0.825, 0.92, 0.4709], ["Al", 0.5739, 0.7097, 0.9101], ["O", 0.4121, 0.1647, 0.6083], ["O", 0.2228, 0.8592, 0.7211], ["O", 0.0192, 0.9419, 0.5998], ["O", 0.4406, 0.7812, 0.5365], ["O", 0.837, 0.3458, 0.9745], ["Al", 0.078, 0.7378, 0.6015], ["O", 0.5933, 0.5605, 0.9915], ["Al", 0.9669, 0.0595, 0.934], ["Al", 0.8893, 0.4194, 0.7454], ["O", 0.2415, 0.2315, 0.6472], ["Al", 0.6365, 0.4659, 0.5457], ["Al", 0.1771, 0.4707, 0.9442], ["O", 0.7342, 0.6157, 0.6589], ["O", 0.9872, 0.7885, 0.7445], ["O", 0.1581, 0.1279, 0.573], ["O", 0.4338, 0.1473, 0.9271], ["Al", 0.0329, 0.9615, 0.843], ["Al", 0.712, 0.9402, 0.9187], ["Al", 0.7758, 0.16, 0.7557], ["Al", 0.0913, 0.2264, 0.809], ["O", 0.4262, 0.3864, 0.8605], ["O", 0.9844, 0.2168, 0.6654], ["O", 0.0363, 0.5307, 0.4884], ["Al", 0.43, 0.024, 0.826], ["O", 0.0228, 0.3496, 0.5422], ["Al", 0.854, 0.2128, 0.633], ["O", 0.9893, 0.1079, 0.828], ["Al", 0.2931, 0.7106, 0.5426], ["Al", 0.4798, 0.0241, 0.7298], ["N", 0.8931, 0.1924, 0.9085], ["O", 0.1204, 0.598, 0.5688], ["Al", 0.2715, 0.161, 0.7604], ["Al", 0.8296, 0.7265, 0.642], ["O", 0.5759, 0.9709, 0.8122], ["Al", 0.7303, 0.3625, 0.8495], ["Al", 0.0455, 0.6553, 0.521], ["Al", 0.7187, 0.457, 0.6743], ["O", 0.613, 0.6403, 0.7523], ["O", 0.8098, 0.0575, 0.6379], ["O", 0.7162, 0.7865, 0.9012], ["O", 0.1613, 0.5236, 0.8946], ["Al", 0.8448, 0.1299, 0.8554], ["O", 0.8792, 0.5922, 0.536], ["O", 0.1931, 0.7117, 0.4989], ["O", 0.0644, 0.743, 0.9347], ["O", 0.3739, 0.1973, 0.7218], ["O", 0.6342, 0.4199, 0.7233], ["Al", 0.3534, 0.3821, 0.8081], ["O", 0.132, 0.5726, 0.9855], ["O", 0.8762, 0.3875, 0.4659], ["Al", 0.9375, 0.9677, 0.6467], ["O", 0.5581, 0.5489, 0.9093], ["O", 0.6965, 0.7448, 0.819], ["O", 0.6622, 0.1832, 0.5894], ["N", 0.2622, 0.362, 0.5664], ["O", 0.6821, 0.741, 0.5054], ["O", 0.4028, 0.6133, 0.7303], ["O", 0.0626, 0.1235, 0.9745], ["Al", 0.9946, 0.1424, 0.7175], ["Al", 0.5365, 0.2803, 0.7258], ["Al", 0.1151, 0.7312, 0.7144], ["O", 0.133, 0.8917, 0.8074], ["Al", 0.5068, 0.5294, 0.8559], ["O", 0.4816, 0.7037, 0.8653], ["O", 0.749, 0.87, 0.7551], ["Al", 0.0421, 0.7561, 0.7975], ["O", 0.1182, 0.7831, 0.6578], ["Al", 0.5002, 0.2647, 0.8911], ["Al", 0.5978, 0.6141, 0.6281], ["N", 0.3509, 0.0221, 0.775], ["O", 0.2529, 0.2522, 0.806], ["O", 0.0639, 0.3564, 0.9423], ["O", 0.5254, 0.3708, 0.5645], ["O", 0.5558, 0.9592, 0.5926], ["O", 0.4887, 0.1623, 0.8414], ["N", 0.7559, 0.2076, 0.8145], ["Al", 0.4175, 0.0082, 0.6176], ["Al", 0.1615, 0.8715, 0.9191], ["O", 0.1653, 0.6817, 0.7678], ["O", 0.1488, 0.351, 0.7114], ["O", 0.8278, 0.9847, 0.954], ["O", 0.0693, 0.4229, 0.6286], ["O", 0.8774, 0.0488, 0.7356], ["Al", 0.0262, 0.1815, 0.5468], ["Al", 0.4191, 0.9924, 0.9226], ["Al", 0.9775, 0.3297, 0.8948], ["Al", 0.7093, 0.6031, 0.7953], ["Al", 0.4891, 0.4881, 0.9549], ["Al", 0.5898, 0.3105, 0.6201], ["O", 0.2624, 0.978, 0.6335], ["O", 0.5888, 0.4626, 0.6388], ["O", 0.0234, 0.4313, 0.7743], ["O", 0.3497, 0.9882, 0.5619], ["Al", 0.3162, 0.6276, 0.7785], ["O", 0.8789, 0.4729, 0.6933], ["Al", 0.1082, 0.6597, 0.8861], ["O", 0.027, 0.6319, 0.8372], ["Al", 0.3873, 0.1867, 0.6658], ["Al", 0.6219, 0.8467, 0.7801], ["O", 0.3803, 0.9411, 0.8694]]}, "definitions": "The barrier for holes is the channel's valence edge less the insulator's, and that for electrons is the insulator's conduction edge less the channel's. By our own rule, the glass's valence edge passes over one filled level for every 20 anions, which in oxides usually puts it 0.2 to 0.7 eV under the highest, and with nitrogen can put it further. Its conduction edge passes over up to as many empty levels that are spread over fewer than ten atoms.", "run_times": ["r²SCAN and HSE06 on the channel's crystal in our DFT code (8 atoms): 41 s on 16 vCPUs (AMD EPYC).", "melt, quench and vibrations of the glass with PET-MAD, 6 runs (124 atoms): 1,336 to 3,092 s each on 4 vCPUs (AMD EPYC, Intel Xeon).", "r²SCAN relaxation of the glass in our DFT code, 6 runs (124 atoms): 96 to 401 s each on 16 vCPUs (AMD EPYC, Intel Xeon).", "levels of the glass in our DFT code, once with HSE06 and twice with dielectric-dependent PBE0, 6 runs (124 atoms): 102 to 258 s each on 16 vCPUs (AMD EPYC, Intel Xeon).", "melt and quench of the insulator on the channel with PET-MAD, 10 runs (260 atoms): 708 to 3,206 s each on 16 vCPUs (AMD EPYC, Intel Xeon).", "r²SCAN relaxation of the stack in our DFT code, 10 runs (260 atoms): 185 to 437 s each on 16 vCPUs (AMD EPYC, Intel Xeon)."]}